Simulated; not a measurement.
{"formula": "Ti6VRu5", "space_group": "Immm", "property": "Mössbauer parameters", "of": {"nucleus": "99Ru"}, "method": {"name": "r²SCAN", "program": "dft", "known_error": "In our tests its isomer shifts missed 11 measured ones by 0.06 mm/s on average, of a range of 1.9."}, "notes": ["The parameters are for atoms at rest. Velocities are for the γ ray of 89.4 keV. The coupling is eQVzz, for the excited level's tabulated quadrupole moment Q of +231 mb (Stone, IAEA, INDC(NDS)-0833, 2021). A site's number counts its element's sites in the structure's order.", "The hyperfine field rests on the calculated magnetic order, leaves out its orbital and dipolar parts, which can be as large, and isn't given as a value. In our tests on two oxides, with parallel spins, it was 0.9 and 2.9 times the measured one.", "The isomer shift is against Ru metal, from the density at the nucleus by a straight line that is fitted to the measured shifts of 11 sites. Four of those are complex ions, which we calculated in salts of our own choice. We haven't compared this nucleus's calculated couplings with measured ones.", "The gradients are those of the magnetic state, whose order, uneven filling of the orbitals or slight distortion can give a site a gradient or an asymmetry that the structure's symmetry forbids.", "The remaining notes are on the crystal's structure and ground state.", "r²SCAN can give a metal moments that are too large, or that the real one lacks, and can choose the wrong order."], "caution": "Some of these results are doubtful; see the notes after them.", "values": {"sites": {"Ru1": {"isomer_shift_mm_per_s": 0.07, "quadrupole_coupling_mm_per_s": -0.38, "Vzz_1e21_V_per_m2": -4.93, "asymmetry": 0.15, "Vzz_axis": "along b", "contact_hyperfine_field_T": null}, "Ru2": {"isomer_shift_mm_per_s": 0.07, "quadrupole_coupling_mm_per_s": 0.18, "Vzz_1e21_V_per_m2": 2.33, "asymmetry": 0.17, "Vzz_axis": "along b", "contact_hyperfine_field_T": null}, "Ru3": {"isomer_shift_mm_per_s": 0.02, "quadrupole_coupling_mm_per_s": -0.02, "contact_hyperfine_field_T": null}}, "mean_isomer_shift_mm_per_s": 0.05}, "structure": {"cell": {"a": 4.353, "b": 6.161, "c": 13.071}, "sites": [["Ti", "4g", 0, 0.2546, 0], ["Ti", "8l", 0, 0.248, 0.3314], ["V", "2b", 0, 0.5, 0.5], ["Ru", "2c", 0.5, 0.5, 0], ["Ru", "4i", 0, 0, 0.165], ["Ru", "4j", 0.5, 0, 0.3328]], "relaxed_in": "r²SCAN", "starting_structure": "a calculated one from the Alexandria database"}, "ground_state": {"method": "r²SCAN", "program": "dft", "energy_above_hull_meV_per_atom": 0, "magnetic_order": "antiferromagnetic"}, "notes_on_the_results": {"notes": ["At Ru1 the calculation gives a contact hyperfine field of zero.", "At Ru2 the calculation gives a contact hyperfine field of size 10.1 T.", "At Ru3, a coarser mesh of k-points changes the quadrupole coupling by 0.01 mm/s.", "So its gradient, in 10²¹ V/m², isn't given as a value: Vzz = −0.24 along a and η = 0.84.", "At Ru3 the calculation gives a contact hyperfine field of size 0.9 T.", "By Löwdin's projections, Ru1's d orbitals hold 7.42 electrons, and dxy + dx²−y² − (dxz + dyz)/2 − dz² is −0.01, with z along the axis of Vzz; Ru2's d orbitals hold 7.42 electrons, and dxy + dx²−y² − (dxz + dyz)/2 − dz² is +0.01, with z along the axis of Vzz; Ru3's d orbitals hold 7.44 electrons, and dxy + dx²−y² − (dxz + dyz)/2 − dz² is 0.00, with z along the axis of Vzz. These counts move charge from anions to cations, so they compare only between sites with like neighbours, and to about 0.03 electron. A positive imbalance makes Vzz more positive, but uneven p orbitals, which aren't counted, often outweigh it."]}, "run_times": {"this_property": ["r²SCAN single point with electric field gradients, 2 runs (24 atoms, spin-polarised): 77 s (288 k-points) and 2.9 min (600 k-points) on 16 vCPUs (AMD EPYC).", "r²SCAN single point (24 atoms, 288 k-points, spin-polarised): 1.7 min on 16 vCPUs (AMD EPYC).", "Together these used 94 vCPU-minutes."]}}